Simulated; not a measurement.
{"formula": "Ni2Rh2IrPt2", "space_group": "C2/m", "property": "electric field gradients and quadrupole couplings", "method": {"name": "r²SCAN", "program": "our DFT code", "known_error": "These runs use our DFT code's usual PAW data, as the ground state did."}, "notes": ["The gradients are for atoms at rest. Vzz is the tensor's principal value of largest size. A coupling is the size of eQVzz/h, for the isotope's tabulated quadrupole moment Q (Stone, IAEA, INDC(NDS)-0833, 2021).", "Spin–orbit coupling is left out, which can move the gradients at and beside Ir and Pt. In our tests it moved some heavy elements' by next to nothing, and Bi's in Bi₂Se₃ by over half.", "We haven't compared a gradient at Pt with measurement, so the known error doesn't cover it.", "The gradients are those of the magnetic state, whose order, uneven filling of the orbitals or slight distortion can give a site a gradient or an asymmetry that the structure's symmetry forbids. Where it makes a site's atoms differ, the largest is given. An NQR line leaves out the hyperfine field of that order, which would split it.", "The remaining notes are on the crystal's structure and ground state.", "r²SCAN can give a metal moments that are too large, or that the real one lacks, and can choose the wrong order."], "caution": "Some of these results are doubtful; see the notes after them.", "values": {"sites": {"Ni": {"Vzz_1e21_V_per_m2": -2.5, "asymmetry": 0.37, "isotope": "61Ni", "quadrupole_coupling_size_MHz": 9.8, "highest_NQR_line_MHz": 5.01}, "Rh": {"Vzz_1e21_V_per_m2": 0.4, "asymmetry": 0.37}, "Ir": {"Vzz_1e21_V_per_m2": -3.05, "asymmetry": 0.84, "Vzz_axis": "at 26° to its shortest bond (to Ni)", "isotope": "191Ir", "quadrupole_coupling_size_MHz": 60.1, "highest_NQR_line_MHz": 33.4}, "Pt": {"Vzz_1e21_V_per_m2": 2.92, "asymmetry": 0.7}}}, "structure": {"cell": {"a": 8.473, "b": 3.762, "c": 6.009, "beta": 97.55}, "sites": [["Ni", "4i", 0.2839, 0, 0.8683], ["Rh", "4i", 0.4297, 0, 0.2759], ["Ir", "2a", 0, 0, 0], ["Pt", "4i", 0.1456, 0, 0.4174]], "relaxed_in": "r²SCAN", "starting_structure": "a calculated one from the Alexandria database"}, "ground_state": {"method": "r²SCAN", "program": "our DFT code", "energy_above_hull_meV_per_atom": 80, "magnetic_order": "ferromagnetic"}, "notes_on_the_results": {"notes": ["By Löwdin's projections in our DFT code, Ir's d orbitals hold 7.92 electrons, and dxy + dx²−y² − (dxz + dyz)/2 − dz² is −0.02, with z along the axis of Vzz. These counts move charge from anions to cations, so they compare only between sites with like neighbours, and to about 0.03 electron. A positive imbalance makes Vzz more positive, but uneven p orbitals, which aren't counted, often outweigh it.", "The gradient at Pt is what is left of large parts that cancel.", "The gradient at Ir is less sure than the known error says.", "The gradient at Ni is less sure than the known error says. In our repeats of gradients over 0.3 × 10²¹ V/m² that passed our other checks, our DFT code's and VASP's sizes differed by over a quarter at 17 of 48 sites of Ni, against 4% of the sites of most other elements.", "At Ni, Rh and Pt, a coarser mesh of k-points may change the gradient by up to a quarter, or by 0.04 × 10²¹ V/m² where it is small.", "Where the asymmetry is near 1, Vzz's sign and axis say little."]}, "run_times": {"this_property": ["Our DFT code, r²SCAN single point with electric field gradients (7 atoms, 4,224 k-points, spin-polarised): 1.7 min on 16 vCPUs (Intel Xeon).", "Our DFT code, r²SCAN single point with electric field gradients on a coarser k-mesh as a check (7 atoms, 2,160 k-points, spin-polarised): 77 s on 16 vCPUs (Intel Xeon).", "Our DFT code, r²SCAN single point (7 atoms, 960 k-points, spin-polarised): 64 s on 16 vCPUs (Intel Xeon).", "Together these used 65 vCPU-minutes."]}}